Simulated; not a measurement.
{"formula": "CsSCN", "space_group": "Pnma", "property": "the elastic constants, and the bulk, shear and Young's moduli", "method": {"name": "small strains, starting from the crystal as relaxed in PBEsol", "program": "our DFT code", "run_in": "PBEsol", "as_run": ["Our DFT code strained the relaxed crystal, in PBEsol."], "in_general": "The cell is strained slightly along each independent direction, its atoms are relaxed, and the elastic constants are read from the stresses, in the ground state's own method and magnetic order. The moduli are Hill's means for a dense polycrystal at 0 K. They say how a perfect crystal gives at first, and nothing of when it yields or breaks. Our DFT code, VASP or ABINIT gives the forces and stresses, and our own scripts fit the constants to them. Outside our DFT code they also relax the atoms, and they correct VASP's stress for its cutoff."}, "notes": ["Our DFT code strained the relaxed crystal, in PBEsol."], "caution": "Some of these results are doubtful; see the notes after them.", "values": {"bulk_modulus_in_GPa": 13, "shear_modulus_in_GPa": 4, "Young's_modulus_in_GPa": 11}, "structure": {"cell": {"a": 7.95, "b": 6.247, "c": 8.262}, "sites": [["Cs", "4c", 0.1784, 0.25, 0.1063], ["C", "4c", 0.1749, 0.25, 0.5606], ["N", "4c", 0.2904, 0.25, 0.4694], ["S", "4c", 0.0193, 0.25, 0.6898]], "relaxed_in": "PBEsol", "starting_structure": "a calculated one from the Materials Project"}, "notes_on_the_results": {"notes": ["Elastic constants in GPa (atoms relaxed under strains of about 1%, x along a and y in the plane of a and b): C₁₁ = 18.4, C₁₂ = 6.5, C₁₃ = 14.3, C₂₂ = 20.7, C₂₃ = 4.7, C₃₃ = 27.3, C₄₄ = 1.2, C₅₅ = 8.2, C₆₆ = 2.7.", "A polycrystal, by Hill's mean: bulk modulus 12.7 GPa, shear modulus 4.1 GPa, Young's modulus 11.0 GPa, Poisson's ratio 0.36. The crystal is so anisotropic that the mean is only a rough guide, since Reuss's and Voigt's bounds put the shear modulus between 3.0 and 5.2 GPa."]}, "run_times": {"this_calculation": ["Our DFT code, PBEsol relaxation in a fixed cell for the elastic constants, 6 runs (16 atoms, 48 k-points): from 6 s (3 steps) to 14 s (4 steps) on 16 vCPUs, summing to 56 s.", "Our DFT code, PBEsol relaxation in a fixed cell for the elastic constants (16 atoms, 48 k-points, 3 steps): 11 s on 4 vCPUs (Intel Xeon).", "Together these used 16 vCPU-minutes."]}}